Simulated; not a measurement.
{"formula": "K6EuBr8", "space_group": "Fm-3m", "property": "electric field gradients and quadrupole couplings", "method": {"name": "r²SCAN+rVV10", "program": "dft", "known_error": "In our tests on 74 crystals, none a known magnet or with a U, 83 quadrupole couplings lay typically 10% from the measured ones, but small ones can be far off, and in four salts with nearly degenerate d orbitals Fe's Mössbauer splittings were mostly 1.6 to 3 times too large."}, "notes": ["The gradients are for atoms at rest. Vzz is the tensor's principal value of largest size. A coupling is the size of eQVzz/h, for the isotope's tabulated quadrupole moment Q (Stone, IAEA, INDC(NDS)-0833, 2021). A site's number counts its element's sites in the structure's order.", "Spin–orbit coupling is left out, which can move the gradients at and beside Eu. In our tests it moved some heavy elements' by next to nothing, and Bi's in Bi₂Se₃ by over half.", "The gradients are those of the magnetic state, whose order, uneven filling of the orbitals or slight distortion can give a site a gradient or an asymmetry that the structure's symmetry forbids. Where it makes a site's atoms differ, the largest is given. An NQR line leaves out the hyperfine field of that order, which would split it.", "The remaining notes are on the crystal's structure and ground state.", "r²SCAN can make the volume of a compound of divalent Eu 5% too small.", "r²SCAN puts europium's filled 4f states too high, so the real gap may be much wider than r²SCAN's.", "r²SCAN+rVV10 can choose the wrong magnetic order, or give one to a crystal that really has none."], "caution": "The crystal's structure or ground state is in some doubt; see the notes after the results.", "values": {"sites": {"K": {"Vzz_1e21_V_per_m2": 0.45, "asymmetry": 0.63, "isotope": "39K", "quadrupole_coupling_size_MHz": 0.657, "highest_NQR_line_MHz": 0.349}, "Eu": {"Vzz_1e21_V_per_m2": 0.0}, "Br1": {"Vzz_1e21_V_per_m2": 0.0}, "Br2": {"Vzz_1e21_V_per_m2": 0.93, "asymmetry": 0.0, "Vzz_axis": "along ⟨100⟩ (towards a neighbouring Eu)", "isotope": "79Br", "quadrupole_coupling_size_MHz": 6.96, "highest_NQR_line_MHz": 3.48}}}, "structure": {"cell": {"a": 13.056}, "sites": [["K", "24d", 0, 0.25, 0.25], ["Eu", "4a", 0, 0, 0], ["Br", "8c", 0.25, 0.25, 0.25], ["Br", "24e", 0.2312, 0, 0]], "relaxed_in": "r²SCAN+rVV10", "starting_structure": "a guess, made by putting other elements into another crystal's structure, and relaxing or resizing it with learned potentials"}, "ground_state": {"method": "r²SCAN+rVV10", "program": "dft", "energy_above_hull_meV_per_atom": 18, "magnetic_order": "ferromagnetic", "kind_of_order_is_decided_in_this_method": false}, "notes_on_the_results": {"notes": ["By Löwdin's projections, Br2's p orbital along the axis of Vzz holds 1.87 electrons, and the two across it 1.90 each on average. These counts move charge from anions to cations, so they compare only between sites with like neighbours, and to about 0.03 electron. In our tests an imbalance of under 0.2 electron followed the gradient poorly.", "The remaining notes are on the crystal's structure and ground state.", "The magnetic order is undecided, since the lowest states are too close to rank with confidence. The spins lie 9.2 Å or more apart and hardly couple, so they would be paramagnetic at all but the lowest temperatures."]}, "run_times": {"this_property": ["r²SCAN+rVV10 single point with electric field gradients (15 atoms, 4×4×4 k-mesh, spin-polarised): 2.6 min on 4 vCPUs (Intel Xeon).", "r²SCAN+rVV10 single point (15 atoms, 4×4×4 k-mesh, spin-polarised): 1.9 min on 4 vCPUs (Intel Xeon).", "Together these used 18 vCPU-minutes."]}}